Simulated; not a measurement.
{"material": "amorphous Al₂₉Zr₂₉La₂₅Hf₁₇ oxide", "family": "amorphous high-κ oxides", "design": {"base": "Zr", "second": "Hf", "second_percent": 17, "third": "Al", "third_percent": 29, "fourth": "La", "fourth_percent": 25, "nitrogen": 0}, "nominal_atomic_percent": {"Al": 10.62, "Hf": 6.23, "La": 9.16, "O": 63.37, "Zr": 10.62}, "method": "One cell of this glass, which learned potentials quenched from the melt and DFT then relaxed. One cell's values scatter about the glass's. Springs kept the hot anions from pairing. So fast a quench leaves more disorder than a real glass has, and the composition may really crystallise or unmix. VASP then calculated the cells in r²SCAN+rVV10 at one k-point, without spin. A cell counts as relaxed if no force is over 0.15 eV/Å. A learned potential proposes how the ions follow a strain or a field, and directions in which it slides are pinned. That can leave one cell's modulus a fifth too high. The moduli are Voigt's averages, an upper bound. Neighbours are counted within 1.32 times the cation's usual distance to its three nearest anions, and their means are over the cations. The mean bond length averages each kind of bond's median. The formation energy is from the elements' crystals and molecules, whose runs had their own cutoff and k-meshes, with no correction. The electrons' responses are plain r²SCAN's. The spectrum is of independent electrons on a finer mesh, with the empty bands raised by HSE06's shift. Tauc's line is fitted where α is 30,000 to 200,000 per cm, and no gap is given where it ends well below the cells' lowest transitions. The index is at 633 nm, from ε∞ in a finite field, with that spectrum's dispersion.", "check_against_measurements": {"summary": "Against measurements on dense films and bulk glasses of oxides and oxynitrides, this method's mean error, and its root-mean-square error in a change, were: density 1% low and 5% (45 cases); Young's modulus 18% low and 21% (29 cases); index 1% high and 3% (34 cases); dielectric constant κ 3% low and 37% (76 cases); Tauc gap 13% low and 23% (31 cases, and 1 with no value). Over amorphous materials of all sorts, they were 1% high and 2% for 50 bond lengths, and 1% high and 13% for 53 coordination numbers. No formation energy or thermal conductivity was compared.", "properties": {"density": {"bar": "met", "least_change_taken_as_resolved": "12%"}, "Young's modulus": {"bar": "missed, with an error in a change of 21% (23% among films), against a bar of 11% and 64% for predicting no change", "least_change_taken_as_resolved": "26%"}, "refractive index": {"bar": "missed, with an error in a change of 4.1% among films, against a bar of 3.5% and 19% for predicting no change", "least_change_taken_as_resolved": "7%"}, "dielectric constant κ": {"bar": "missed, with an error in a change of 37% (45% among films), against a bar of 15% and 90% for predicting no change", "least_change_taken_as_resolved": "57%"}, "Tauc gap": {"bar": "missed, with an error in a change of 23%, against a bar of 9% and 39% for predicting no change", "least_change_taken_as_resolved": "26%"}, "mean bond length": {"bar": "missed, with an error in a change of 2.7% among films, against a bar of 2% and 22% for predicting no change", "least_change_taken_as_resolved": "4%"}, "mean coordination number": {"bar": "missed, with an error in a change of 13% (15% among films), against a bar of 10% and 69% for predicting no change", "least_change_taken_as_resolved": "17%"}}}, "atoms_in_the_cell": {"Al": 11, "Hf": 6, "La": 9, "O": 64, "Zr": 11}, "density_g_per_cm3": 5.94, "youngs_modulus_gpa": 143.547, "mean_coordination": 6.135, "mean_bond_length_angstrom": 2.176, "formation_energy_ev_per_atom": -3.617, "static_dielectric_constant": 19.0, "refractive_index": 2.02, "tauc_gap_ev": 5.383, "bulk_modulus_gpa": 129.772, "shear_modulus_gpa": 54.554, "electronic_dielectric_constant": 3.967, "hse06_gap_between_levels_at_gamma_ev": 5.397, "failures": [], "structure_from_the_learned_potential": {"cubic_cell_side_angstrom": 10.912, "positions_angstrom": {"Al": [[4.008, 6.32, 0.419], [6.025, 5.893, 9.178], [0.755, 6.965, 0.413], [7.178, 0.484, 2.683], [10.348, 9.676, 9.289], [0.527, 4.049, 4.1], [7.872, 6.234, 0.404], [3.831, 10.712, 7.277], [7.153, 8.691, 9.545], [5.54, 0.077, 9.88], [0.822, 0.774, 0.424]], "Hf": [[5.717, 9.076, 1.265], [8.585, 1.442, 0.245], [1.479, 8.85, 6.527], [3.37, 0.539, 2.028], [2.276, 1.581, 5.277], [1.357, 4.847, 7.244]], "La": [[4.254, 3.381, 7.869], [7.814, 8.859, 6.425], [2.209, 7.501, 3.175], [8.179, 4.308, 6.703], [9.26, 9.133, 2.152], [6.511, 6.583, 3.493], [0.418, 1.334, 7.979], [2.808, 9.309, 10.145], [4.404, 7.063, 6.952]], "O": [[6.041, 4.999, 7.678], [0.899, 10.715, 9.763], [5.256, 10.358, 6.214], [8.332, 5.198, 4.539], [10.121, 0.451, 1.075], [3.179, 8.918, 7.814], [4.744, 0.023, 0.648], [4.426, 2.377, 2.083], [4.363, 6.261, 9.608], [6.113, 4.318, 2.509], [9.358, 2.192, 6.934], [2.035, 1.926, 1.157], [9.235, 6.046, 10.207], [3.187, 0.328, 4.017], [0.778, 5.171, 0.217], [0.332, 8.087, 9.947], [5.226, 7.125, 1.38], [0.492, 2.461, 10.236], [4.238, 3.048, 10.257], [4.083, 5.994, 3.823], [7.619, 2.609, 4.636], [8.308, 5.768, 2.014], [4.022, 1.505, 6.467], [7.439, 10.552, 1.121], [6.889, 10.336, 8.669], [1.883, 10.384, 1.186], [10.384, 4.855, 8.3], [10.781, 9.543, 7.536], [3.588, 4.783, 1.219], [0.009, 4.71, 5.691], [5.796, 0.454, 3.735], [7.287, 2.078, 1.86], [6.552, 8.983, 3.095], [7.874, 0.309, 6.181], [3.199, 8.509, 5.178], [4.083, 0.326, 8.928], [0.556, 8.087, 4.896], [9.194, 3.333, 1.005], [0.127, 7.782, 1.814], [2.117, 10.855, 6.686], [8.733, 7.962, 4.214], [6.657, 5.087, 10.633], [7.542, 7.996, 0.343], [6.651, 7.393, 8.446], [2.128, 3.27, 4.002], [1.066, 6.955, 7.461], [6.606, 1.547, 10.182], [2.519, 7.286, 0.599], [5.451, 9.117, 10.147], [8.888, 8.599, 8.965], [4.011, 9.3, 2.483], [1.753, 2.846, 6.84], [0.526, 5.665, 3.42], [5.931, 7.902, 5.404], [4.976, 3.274, 4.963], [3.202, 5.209, 6.637], [6.511, 2.4, 7.297], [8.674, 0.112, 3.534], [8.718, 2.762, 9.432], [10.036, 3.032, 3.684], [9.169, 6.801, 6.691], [9.324, 0.285, 9.413], [2.193, 4.203, 9.004], [0.346, 1.029, 5.237]], "Zr": [[4.863, 9.503, 4.388], [4.105, 4.065, 3.405], [8.259, 3.827, 2.873], [5.929, 1.535, 5.504], [5.679, 3.155, 0.737], [9.334, 1.405, 4.943], [7.866, 1.196, 8.172], [2.333, 3.624, 10.906], [10.088, 4.085, 10.25], [10.058, 6.574, 4.723], [10.12, 6.944, 8.487]]}}, "structure_relaxed_by_dft": {"cubic_cell_side_angstrom": 10.91, "positions_angstrom": {"Al": [[4.018, 6.315, 0.419], [6.025, 5.886, 9.17], [0.763, 6.964, 0.415], [7.174, 0.51, 2.687], [10.346, 9.676, 9.29], [0.529, 4.045, 4.091], [7.872, 6.245, 0.41], [3.825, 10.706, 7.281], [7.154, 8.692, 9.543], [5.543, 0.082, 9.88], [0.827, 0.785, 0.426]], "Hf": [[5.723, 9.083, 1.27], [8.591, 1.442, 0.245], [1.473, 8.856, 6.522], [3.381, 0.545, 2.036], [2.276, 1.579, 5.273], [1.353, 4.843, 7.242]], "La": [[4.248, 3.373, 7.859], [7.805, 8.856, 6.423], [2.209, 7.517, 3.176], [8.198, 4.308, 6.703], [9.248, 9.137, 2.163], [6.497, 6.577, 3.497], [0.411, 1.335, 7.978], [2.817, 9.316, 10.158], [4.388, 7.058, 6.962]], "O": [[6.039, 4.993, 7.667], [0.897, 10.714, 9.762], [5.256, 10.354, 6.212], [8.32, 5.205, 4.539], [10.12, 0.442, 1.072], [3.179, 8.932, 7.815], [4.74, 0.019, 0.645], [4.428, 2.376, 2.075], [4.359, 6.248, 9.6], [6.107, 4.318, 2.521], [9.357, 2.193, 6.928], [2.041, 1.93, 1.173], [9.231, 6.04, 10.211], [3.187, 0.316, 4.021], [0.792, 5.176, 0.213], [0.339, 8.083, 9.948], [5.247, 7.12, 1.364], [0.494, 2.444, 10.25], [4.235, 3.04, 10.25], [4.063, 5.996, 3.812], [7.608, 2.601, 4.628], [8.301, 5.775, 2.02], [4.017, 1.489, 6.46], [7.427, 10.566, 1.128], [6.891, 10.333, 8.677], [1.892, 10.394, 1.183], [10.383, 4.858, 8.296], [10.771, 9.532, 7.534], [3.613, 4.774, 1.211], [0.012, 4.713, 5.682], [5.782, 0.454, 3.72], [7.288, 2.09, 1.858], [6.552, 8.97, 3.102], [7.879, 0.303, 6.193], [3.191, 8.518, 5.181], [4.089, 0.338, 8.924], [0.553, 8.088, 4.892], [9.194, 3.334, 1.005], [0.123, 7.783, 1.814], [2.109, 10.86, 6.69], [8.737, 7.976, 4.222], [6.658, 5.089, 10.633], [7.554, 8.008, 0.344], [6.655, 7.386, 8.449], [2.122, 3.255, 3.993], [1.086, 6.956, 7.461], [6.611, 1.548, 10.182], [2.529, 7.284, 0.604], [5.454, 9.115, 10.146], [8.888, 8.593, 8.966], [4.012, 9.298, 2.48], [1.752, 2.842, 6.831], [0.53, 5.66, 3.412], [5.924, 7.887, 5.413], [4.942, 3.239, 4.95], [3.199, 5.196, 6.634], [6.502, 2.398, 7.294], [8.661, 0.12, 3.54], [8.738, 2.755, 9.425], [10.029, 3.039, 3.69], [9.182, 6.803, 6.686], [9.319, 0.281, 9.416], [2.165, 4.171, 8.995], [0.347, 1.015, 5.223]], "Zr": [[4.865, 9.496, 4.386], [4.087, 4.061, 3.401], [8.249, 3.832, 2.866], [5.926, 1.522, 5.506], [5.674, 3.166, 0.731], [9.335, 1.407, 4.941], [7.858, 1.201, 8.176], [2.334, 3.618, 10.904], [10.087, 4.087, 10.247], [10.056, 6.571, 4.712], [10.126, 6.947, 8.484]]}}, "run_times": ["melt and quench on the learned potential PET-MAD-S 1.6 (with VASP's single points, to correct its pressure), 6 runs (101 atoms): 9,499 to 10,037 s each on 4 vCPUs (AMD EPYC).", "r²SCAN+rVV10 relaxation in VASP, 6 runs (101 atoms): 288 to 2,576 s each on 16 vCPUs (AMD EPYC, Intel Xeon).", "r²SCAN response to a field in VASP, 4 runs (101 atoms): 2,012 to 4,145 s each on 16 vCPUs (AMD EPYC, Intel Xeon).", "r²SCAN+rVV10 force constants in VASP, 4 runs (101 atoms): 716 to 1,916 s each on 16 vCPUs (AMD EPYC, Intel Xeon).", "r²SCAN+rVV10 elastic constants in VASP, 6 runs (101 atoms): 792 to 3,445 s each on 16 vCPUs (AMD EPYC, Intel Xeon).", "HSE06 levels in VASP, 4 runs (101 atoms): 356 to 636 s each on 16 vCPUs (AMD EPYC).", "r²SCAN optical spectrum in VASP, 4 runs (101 atoms): 772 to 1,468 s each on 16 vCPUs (AMD EPYC, Intel Xeon)."]}